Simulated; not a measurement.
{"formula": "Y3Al5O12", "space_group": "Ia-3d", "property": "sound speeds, the Debye temperature, and rough estimates of the thermal conductivity", "method": {"name": "Christoffel's equation for sound, starting from the crystal as relaxed in MS2", "program": "VASP 6.6.1", "run_in": "MS2", "by_quantity": ["Debye temperature, longitudinal speed of sound, transverse speed of sound: MS2, from the elastic constants"], "in_general": "The elastic constants, from strained cells in the ground state's own method, give the speeds and the Debye temperature. Cahill's model gives the conductivity of a glass, and Slack's formula a rough one for the crystal, with no scattering calculated and the anharmonicity guessed from Poisson's ratio. In our test on 51 measured crystals, with r²SCAN's elastic constants, Slack's was typically off by a factor of 2.6, either way. The ground state's own program gives the stresses. Our own scripts fit the elastic constants to them, and apply the published formulas."}, "values": {"longitudinal_sound_speed_of_a_polycrystal_in_km/s": 8.54, "shear_sound_speed_of_a_polycrystal_in_km/s": 4.92, "Debye_mean_of_the_sound_speeds_in_km/s": 5.46, "highest_sound_speed_in_any_direction_in_km/s": 8.55, "lowest_sound_speed_in_any_direction_in_km/s": 4.89, "acoustic_impedance_of_a_polycrystal_in_MRayl": 39.0, "Debye_temperature_from_the_elastic_constants_in_K": 736, "least_lattice_thermal_conductivity_at_300_K_by_Cahill's_model_in_W/(m_K)": 1.5, "lattice_thermal_conductivity_at_300_K_by_Slack's_formula_in_W/(m_K)": 6.6}, "structure": {"cell": {"a": 11.998}, "sites": [["Y", "24c", 0.125, 0, 0.25], ["Al", "16a", 0, 0, 0], ["Al", "24d", 0.375, 0, 0.25], ["O", "96h", 0.0306, 0.0504, 0.6488]], "relaxed_in": "MS2", "starting_structure": "a measured one from the Crystallography Open Database"}, "notes_on_the_results": {"notes": ["Sound, from the elastic constants by VASP's MS2: in a polycrystal 8.54 km/s lengthwise and 4.92 in shear, from a bulk modulus of 185 GPa, a shear modulus of 111 GPa and a density of 4.57 g/cm³. Its acoustic impedance is 39.0 MRayl.", "The three waves' speeds in km/s are 8.51, 4.94 and 4.94 along a. Over all directions they range from 4.89 to 8.55.", "Debye temperature: 736 K, from a mean speed of 5.46 km/s, which is over the single crystal's directions and weights the slowest waves most.", "Cahill's model gives 1.50 W/(m K) at 300 K for the conductivity that its lattice would have as a glass, which is roughly the least that it could have.", "Slack's formula gives 6.6 W/(m K) at 300 K, for 80 atoms in the primitive cell and a Grüneisen parameter of 1.51, which is only guessed from Poisson's ratio, 0.25. No scattering of phonons was calculated."]}, "run_times": {"this_calculation": ["The learned potential PET-OMat, finite-difference Hessian to precondition DFT's relaxation, 2 runs (80 atoms): 26 s each on 4 vCPUs (AMD EPYC).", "VASP, MS2 relaxation in a fixed cell for the elastic constants, 2 runs (80 atoms, 3×3×3 k-mesh, 3 steps): 22 to 24 min each on 32 vCPUs (AMD EPYC).", "Together these used 25 vCPU-hours."]}}